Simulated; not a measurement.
{"formula": "IrCuGa", "space_group": "P-6m2", "property": "plasma frequency and Fermi velocity", "method": {"name": "r²SCAN", "program": "The DFT code and BoltzTraP2 26.3.1", "known_error": "In our tests on 28 metals, its plasma frequencies missed the measured ones by 13% in the median and were mostly too high, most of all in the magnets Fe and FeSn, at 1.7 and 2.6 times the measured."}, "notes": ["BoltzTraP2 interpolated the bands from 390 irreducible k-points. The sums over the Fermi surface are at 300 K, without spin–orbit coupling. The plasma frequency is Drude's, unscreened. All electrons are taken to have one mean free path λ, which isn't calculated. Correlations that make electrons heavier are left out."], "values": {"plasma_frequency_eV": 6.04, "rms_fermi_velocity_1e5_m_per_s": 7.76, "resistivity_times_mean_free_path_1e-16_ohm_m2": 10.8, "lowest_plasma_frequency_eV": 5.25, "highest_plasma_frequency_eV": 6.4, "resistivity_times_mean_free_path_along_best_axis_1e-16_ohm_m2": 10.3, "resistivity_times_mean_free_path_along_worst_axis_1e-16_ohm_m2": 12.0}, "structure": {"cell": {"a": 4.068, "c": 2.77}, "sites": [["Ir", "1a", 0, 0, 0], ["Cu", "1d", "1/3", "2/3", 0.5], ["Ga", "1f", "2/3", "1/3", 0.5]], "relaxed_in": "r²SCAN", "starting_structure": "a calculated one from the Alexandria database"}, "ground_state": {"method": "r²SCAN", "program": "dft", "energy_above_hull_meV_per_atom": 108, "magnetic_order": "none"}, "notes_on_the_results": {"notes": ["The plasma frequency is 6.40 eV in the ab plane and 5.25 along c, with a root mean square of 6.04. On their own k-mesh, these sums have 0.31 states per eV and atom at the Fermi level.", "The resistivity times λ is 10.3 × 10⁻¹⁶ Ω m² in the ab plane and 12.0 along c, with a harmonic mean of 10.8.", "The remaining notes are on the crystal's structure and ground state.", "The crystal's relaxation began in space group P3m1 with 3 atoms in the primitive cell, and ended within 0.03 Å of the higher symmetry of space group P-6m2."]}, "run_times": {"this_property": ["r²SCAN single point with band energies, 3 runs (3 atoms, 1,400 k-points): from 12 s (bands at 171 k-points) to 17 s (bands at 320 k-points) on 4 vCPUs (Intel Xeon), summing to 45 s.", "BoltzTraP2, band interpolation and Boltzmann transport, 2 runs (3 atoms, 4 bands): 9 s (171 irreducible k-points) and 11 s (390 irreducible k-points) on 4 vCPUs (AMD EPYC).", "Together these used 4.3 vCPU-minutes."]}}